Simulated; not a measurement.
{"material": "In(101) on LaGaO₃(120) (orthorhombic perovskite structure)", "family": "metal films on oxides and halides", "design": {"metal": "In(101)", "substrate": "LaGaO3(120)"}, "interface": "In(101) on LaGaO₃(120) (orthorhombic perovskite structure)", "metal_structure": "body-centred tetragonal", "model": "A clean film on a clean face, at 0 K. It is strained to a common cell with at least six of its atoms to a layer, and never to a smaller one or a multiple of that, even where the two lattices match, so it usually meets the face at many different sites. The work of adhesion is the work to part them, or twice the metal's surface energy if that is less. The contact angle follows from it by the Young–Dupré equation.", "method": "r²SCAN+rVV10 with PAW at 450 eV, in the DFT code. The learned potential PET-MAD searched for the face's reconstruction and the film's placing, and DFT relaxed the lowest that it found, with the ceramic's lower half held and the film's outer layers rigid. There is no dipole correction. Each material's crystal and surface energy, and an insulator's band edges, were calculated once beforehand, and aren't among this design's timed runs.", "check_against_measurements": {"summary": "The work of adhesion was compared with published wetting, mostly read at second hand (Harding 1970, Ogino 1973, Li 1992, Gladkikh 2015, and others). Nearly all is of liquid drops, whose works were divided by 0.78, the median ratio of the liquids' measured tensions to the calculated surface energies. On 46 pairs, changes were 0.73 J/m² off, against 0.84 for predicting none, but changes of substrate alone were no better than predicting none, and Fe, Co and Ni on silica came out about 1 J/m² too low. So the least change is supported only for a change of metal. A single contact angle, fitted to all pairs, does better, at 0.60. Pairs that reacted in the laboratory were left out, though some are allowed here, such as Ti on MgO. The angle was not scored, and the height and the barrier are unchecked. Three pairs that were found later, on Y₂O₃ and BaTiO₃, were missed by 0.4 to 0.6 J/m², and leave those figures nearly as they are. Only 16 of the listed crystals were compared, so the rest are unchecked, as are films of Sb, Bi and compounds.", "properties": {"work of adhesion": {"bar": "missed, with an error in a change of 0.73 J/m² where at most 0.45 was allowed, and 73% of signs right where 80% were needed", "least_change_taken_as_resolved": "0.8 J/m²"}}, "failed": {"a work of adhesion's change between two substrates": "an error in a change of 0.68 J/m², against a bar of 0.45 and 0.60 for predicting no change"}}, "caution": "Some of these results are doubtful; see the notes after them.", "work_of_adhesion_J_per_m2": 0.73, "work_to_part_J_per_m2": 0.73, "work_to_part_before_sides_relax_J_per_m2": 1.24, "work_to_part_by_PET_MAD_J_per_m2": 0.44, "contact_angle_degrees": 65, "metal_surface_energy_J_per_m2": 0.52, "ceramic_surface_energy_mean_of_both_faces_J_per_m2": 1.56, "first_layer_above_highest_ceramic_atom_angstrom": 2.06, "first_layer_to_nearest_ceramic_atom": {"In–O": {"least_angstrom": 2.24, "mean_angstrom": 2.9}, "In–La": {"least_angstrom": 3.42, "mean_angstrom": 3.72}, "In–Ga": {"least_angstrom": 3.08, "mean_angstrom": 3.48}}, "in_the_top_angstrom_of_a_cell_of_the_bare_face": "2 O and 1 La", "area_angstrom2": 74.0, "film_principal_strains": [0.0129, -0.0392], "angle_as_laid_between_film_shortest_in_plane_bond_and_face_shortest_repeat_degrees": 31.4, "k_mesh": [5, 2, 1], "electron_barrier_with_HSE06_edges_eV": 2.03, "ceramic_HSE06_gap_on_its_mesh_eV": 5.53, "barrier_range_over_the_middle_atoms_eV": 0.58, "barrier_definition": "The bulk's HSE06 conduction edge, lined up on the electrostatic potential at the slab's middle atoms, less the slab's r²SCAN+rVV10 Fermi level. The range is the span of those atoms' line-ups. That span is between single sites of a thin, relaxed slab, and isn't the mean's error. In 173 test designs the innermost atoms alone moved the mean by at most about 0.25 eV.", "bulk_HSE06_and_r2SCAN_edges_seconds_on_16_CPUs": 175, "crystals": ["LaGaO₃ is indexed in Pnma, with a = 5.481 Å, b = 7.755 Å, c = 5.508 Å, as DFT relaxed it. It started from the Crystallography Open Database's entry 1526869, which PET-MAD relaxed first."], "structure_relaxed_by_PET_MAD": {"cell_angstrom": [[0.0, 5.508, 0.0], [-13.428, 0.0, 0.0], [0.0, 0.0, 31.032]], "elements": ["O", "O", "La", "O", "Ga", "Ga", "O", "La", "O", "O", "O", "O", "La", "O", "Ga", "Ga", "O", "La", "O", "O", "O", "O", "La", "O", "Ga", "Ga", "O", "La", "O", "O", "O", "O", "La", "O", "Ga", "Ga", "O", "La", "O", "O", "O", "O", "La", "O", "Ga", "Ga", "O", "La", "O", "O", "O", "O", "La", "O", "Ga", "Ga", "O", "La", "O", "O", "In", "In", "In", "In", "In", "In", "In", "In", "In", "In", "In", "In", "In", "In", "In", "In", "In", "In", "In", "In", "In", "In", "In", "In", "In", "In", "In", "In", "In", "In", "In", "In"], "positions_angstrom": [[-12.5, 0.548, 5.5], [-5.732, 4.667, 5.714], [-1.047, 5.444, 6.384], [-7.574, 2.326, 6.558], [-11.152, 5.506, 6.522], [-4.421, 0.019, 6.577], [-0.87, 3.146, 6.55], [-7.69, 0.042, 6.486], [-3.196, 1.364, 6.61], [-9.814, 4.277, 6.776], [-10.318, 1.453, 7.332], [-3.433, 4.195, 7.437], [-12.398, 2.671, 7.899], [-5.589, 0.497, 8.012], [-2.248, 2.703, 7.809], [-8.956, 2.759, 7.796], [-12.283, 5.054, 8.016], [-5.59, 2.873, 7.903], [-1.051, 1.226, 8.467], [-7.623, 4.105, 8.588], [-8.114, 1.268, 8.983], [-1.228, 4.042, 9.093], [-10.095, 0.018, 9.54], [-3.394, 2.343, 9.405], [-6.724, 0.02, 9.611], [-0.018, 5.489, 9.59], [-10.064, 3.145, 9.445], [-3.258, 5.47, 9.649], [-12.252, 1.498, 10.022], [-5.337, 4.251, 10.165], [-5.857, 1.495, 10.616], [-12.385, 4.228, 10.681], [-7.954, 2.73, 10.966], [-1.112, 0.371, 11.204], [-11.19, 2.739, 11.06], [-4.461, 2.771, 11.057], [-7.782, 5.13, 11.246], [-1.094, 2.774, 11.105], [-9.996, 1.3, 11.632], [-3.091, 4.009, 11.751], [-3.566, 1.319, 12.089], [-10.125, 4.025, 12.151], [-5.642, 0.118, 12.738], [-12.288, 2.32, 12.722], [-2.209, 0.002, 12.842], [-8.929, 5.48, 12.822], [-5.523, 3.253, 12.763], [-12.232, 5.439, 12.75], [-7.822, 1.527, 13.204], [-0.845, 4.214, 13.335], [-1.358, 1.534, 13.775], [-7.92, 4.205, 13.97], [-3.456, 2.767, 14.175], [-10.256, 0.317, 14.222], [-6.78, 2.78, 14.113], [-0.056, 2.763, 14.189], [-3.482, 5.137, 14.248], [-10.051, 2.712, 14.183], [-5.539, 1.648, 14.864], [-12.088, 3.38, 15.163], [-9.682, 5.664, 16.576], [-11.875, 8.925, 17.385], [-13.124, 6.13, 17.542], [-15.232, 8.348, 17.306], [-16.384, 5.547, 16.487], [-18.613, 9.204, 17.659], [-19.634, 6.422, 16.911], [-8.522, 8.425, 17.401], [-10.089, 9.948, 20.071], [-11.688, 7.18, 20.165], [-13.499, 9.906, 20.172], [-15.163, 7.157, 20.1], [-16.774, 9.943, 20.106], [-18.453, 7.126, 20.087], [-20.234, 9.952, 20.154], [-8.388, 7.126, 20.121], [-8.531, 10.877, 22.833], [-10.21, 8.123, 22.833], [-11.888, 10.877, 22.833], [-13.567, 8.123, 22.833], [-15.245, 10.877, 22.833], [-16.924, 8.123, 22.833], [-18.602, 10.877, 22.833], [-20.281, 8.123, 22.833], [-10.373, 6.198, 25.532], [-12.051, 8.952, 25.532], [-13.73, 6.198, 25.532], [-15.408, 8.952, 25.532], [-17.087, 6.198, 25.532], [-18.765, 8.952, 25.532], [-20.444, 6.198, 25.532], [-8.694, 8.952, 25.532]]}, "structure_relaxed_by_DFT": {"cell_angstrom": [[0.0, 5.508, 0.0], [-13.428, 0.0, 0.0], [0.0, 0.0, 31.032]], "elements": ["O", "O", "La", "O", "Ga", "Ga", "O", "La", "O", "O", "O", "O", "La", "O", "Ga", "Ga", "O", "La", "O", "O", "O", "O", "La", "O", "Ga", "Ga", "O", "La", "O", "O", "O", "O", "La", "O", "Ga", "Ga", "O", "La", "O", "O", "O", "O", "La", "O", "Ga", "Ga", "O", "La", "O", "O", "O", "O", "La", "O", "Ga", "Ga", "O", "La", "O", "O", "In", "In", "In", "In", "In", "In", "In", "In", "In", "In", "In", "In", "In", "In", "In", "In", "In", "In", "In", "In", "In", "In", "In", "In", "In", "In", "In", "In", "In", "In", "In", "In"], "positions_angstrom": [[-12.5, 0.548, 5.5], [-5.732, 4.667, 5.714], [-1.047, 5.444, 6.384], [-7.574, 2.326, 6.558], [-11.152, 5.506, 6.522], [-4.421, 0.019, 6.577], [-0.87, 3.146, 6.55], [-7.69, 0.042, 6.486], [-3.196, 1.364, 6.61], [-9.814, 4.277, 6.776], [-10.318, 1.453, 7.332], [-3.433, 4.195, 7.437], [-12.398, 2.671, 7.899], [-5.589, 0.497, 8.012], [-2.248, 2.703, 7.809], [-8.956, 2.759, 7.796], [-12.283, 5.054, 8.016], [-5.59, 2.873, 7.903], [-1.051, 1.226, 8.467], [-7.623, 4.105, 8.588], [-8.114, 1.268, 8.983], [-1.228, 4.042, 9.093], [-10.095, 0.018, 9.54], [-3.394, 2.343, 9.405], [-6.724, 0.02, 9.611], [-0.018, 5.489, 9.59], [-10.064, 3.145, 9.445], [-3.258, 5.47, 9.649], [-12.252, 1.498, 10.022], [-5.337, 4.251, 10.165], [-5.872, 1.507, 10.566], [-12.38, 4.233, 10.703], [-7.94, 2.745, 10.968], [-1.139, 0.353, 11.15], [-11.199, 2.738, 11.085], [-4.461, 2.761, 11.037], [-7.786, 5.126, 11.207], [-1.041, 2.754, 11.17], [-9.958, 1.32, 11.58], [-3.092, 3.99, 11.716], [-3.604, 1.279, 12.021], [-10.106, 4.048, 12.137], [-5.634, 0.11, 12.719], [-12.261, 2.3, 12.765], [-2.206, -0.021, 12.794], [-8.914, 5.521, 12.766], [-5.518, 3.252, 12.722], [-12.272, 5.412, 12.877], [-7.769, 1.535, 13.137], [-0.907, 4.143, 13.318], [-1.365, 1.534, 13.575], [-7.879, 4.224, 13.922], [-3.408, 2.753, 14.077], [-10.13, 0.41, 14.192], [-6.763, 2.781, 14.086], [-0.058, 2.752, 14.353], [-3.501, 5.131, 14.2], [-10.068, 2.784, 14.147], [-5.513, 1.632, 14.795], [-12.036, 3.924, 14.847], [-9.347, 5.812, 16.388], [-11.702, 9.486, 17.102], [-12.558, 6.713, 16.85], [-15.08, 8.31, 17.038], [-16.26, 5.515, 16.354], [-18.477, 9.169, 17.503], [-19.584, 6.363, 16.798], [-8.28, 8.631, 17.244], [-10.246, 10.148, 19.878], [-11.834, 7.417, 19.813], [-13.562, 10.215, 19.499], [-15.122, 7.399, 19.848], [-16.771, 10.204, 19.867], [-18.536, 7.255, 19.852], [-20.338, 10.116, 19.83], [-8.557, 7.255, 19.863], [-8.413, 11.051, 22.529], [-10.092, 8.297, 22.529], [-11.77, 11.051, 22.529], [-13.448, 8.297, 22.529], [-15.127, 11.051, 22.529], [-16.806, 8.297, 22.529], [-18.484, 11.051, 22.529], [-20.162, 8.297, 22.529], [-10.254, 6.372, 25.228], [-11.933, 9.126, 25.228], [-13.612, 6.372, 25.228], [-15.29, 9.126, 25.228], [-16.969, 6.372, 25.228], [-18.647, 9.126, 25.228], [-20.326, 6.372, 25.228], [-8.576, 9.126, 25.228]]}, "notes_on_the_results": {"warnings": ["The first layer's atoms have moved sideways against one another by 0.6 Å in rms, so that layer has turned or rearranged under the rest of the film, and the results are for that structure. In PET-MAD this placing takes 0.44 J/m² to part, against a median of 0.41 for all 16."]}, "run_times": ["search of a film's placings with PET-MAD (92 atoms): 87 s on 16 vCPUs (AMD EPYC).", "r²SCAN+rVV10 relaxation of a slab, 5 runs (32 to 92 atoms): 50 to 580 s each on 16 vCPUs (AMD EPYC, Intel Xeon).", "r²SCAN+rVV10 levels of a slab (92 atoms): 46 s on 16 vCPUs (AMD EPYC)."]}